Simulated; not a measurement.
{"formula": "Cu2GeTe2S", "space_group": "Imm2", "property": "band gap", "method": {"name": "HSE06, without phonons or spin–orbit coupling, but for the values that name the coupling", "program": "dft", "known_error": "In our tests HSE06 closed several narrow gaps, of up to 0.3 eV, and an optical one of 0.75 eV. A zero can also be false where the real crystal has a lower symmetry."}, "notes": ["The calculation keeps the crystal's symmetry, so it could miss a gap that needs orbitals or charges to order, or atoms to pair.", "The remaining notes are on the crystal's structure and ground state.", "r²SCAN puts Cu's and Ag's filled d levels too high, so such a compound's gap is typically 0.6 to 1.1 eV too narrow, and can close."], "values": {"band_gap_eV": 0.0, "band_gap_with_spin_orbit_eV": 0.0}, "structure": {"cell": {"a": 4.16, "b": 12.259, "c": 5.592}, "sites": [["Cu", "4d", 0, 0.3495, 0], ["Ge", "2a", 0, 0, 0.0404], ["Te", "4d", 0, 0.1705, 0.7596], ["S", "2b", 0, 0.5, 0.7664]], "relaxed_in": "r²SCAN", "starting_structure": "a calculated one from the Open Quantum Materials Database"}, "ground_state": {"method": "r²SCAN", "program": "dft", "energy_above_hull_meV_per_atom": 57, "band_gap_eV": 0.0, "band_gap_with_spin_orbit_eV": 0.0, "magnetic_order": "none"}, "notes_on_the_results": {"notes": ["The valence and conduction bands overlap, by at least 0.43 eV.", "When HSE06 is made self-consistent with spin–orbit coupling, any gap is still under 0.05 eV."]}, "run_times": {"this_property": ["HSE06 single point with band energies (6 atoms, 135 k-points, bands at 9 k-points): 2.4 min on 16 vCPUs (AMD EPYC).", "HSE06 single point (6 atoms, 135 k-points): 64 s on 16 vCPUs (Intel Xeon).", "HSE06+SOC single point with band energies (6 atoms, 135 k-points, bands at 2 k-points): 6.9 min on 16 vCPUs (AMD EPYC).", "Together these used 2.8 vCPU-hours."]}}